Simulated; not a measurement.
{"formula": "NaPt3B", "space_group": "P6/mmm", "property": "electron–phonon coupling and superconductivity", "method": {"name": "Harmonic phonons and their coupling to the electrons by linear response in r²SCAN, without spin–orbit coupling, and then the isotropic Eliashberg equations, with an assumed μ* of 0.13, the conventional value (arXiv:cond-mat/9604124), which we take at the phonons' root mean square energy", "program": "dft", "known_error": "In our tests on 39 superconductors it gave 0.3 to 5.5 times the measured transition temperature, and typically 1.3 times, on 20 its λ was typically 1.5 times the value inferred from experiment, and a few metals that hardly superconduct, or don't, got transitions of up to 12 K."}, "notes": ["The mesh of phonons stands for a supercell 11 Å wide. The electrons' smearing of 0.4 eV, with which the phonons were calculated, can hide a weak charge-density wave. For the sums over the Fermi surface, the phonons and their coupling were interpolated onto a much denser mesh.", "Spin–orbit coupling is left out, which may matter with Pt.", "A transition temperature of zero means that none was found down to 0.1 K."], "caution": "Some of these results are doubtful; see the notes after them.", "values": {"electron_phonon_coupling_lambda": 0.21, "lambda_by_the_element_that_moves": {"Na": 0.01, "Pt": 0.18, "B": 0.03}, "three_lowest_branches_share_of_lambda_percent": 31, "most_strongly_coupled_share_of_the_zone_that_gives_half_of_lambda_percent": 44, "superconducting_temperature_K": 0.0, "superconducting_temperature_at_other_mu_star_K": {"0.10": 0, "0.16": 0}, "superconducting_temperature_anisotropic_K": 0.0, "sommerfeld_coefficient_with_phonon_enhancement_mJ_per_K2_per_mol_of_formula_units": 3.9, "states_of_both_spins_at_fermi_level_per_eV_per_atom": 0.28, "plasma_energy_eV": 5.4, "root_mean_square_fermi_speed_1e6_m_per_s": 0.78, "coupling_weighted_logarithmic_mean_phonon_energy_meV": 13, "coupling_weighted_root_mean_square_phonon_energy_meV": 26, "lambda_times_mean_square_phonon_energy_meV2": 140, "phonon_energy_below_which_half_of_lambda_lies_meV": 11, "highest_phonon_energy_meV": 76}, "structure": {"cell": {"a": 5.56, "c": 5.523}, "sites": [["Na", "1a", 0, 0, 0], ["Na", "1b", 0, 0, 0.5], ["Pt", "6i", 0.5, 0, 0.2577], ["B", "2c", "1/3", "2/3", 0]], "relaxed_in": "r²SCAN", "starting_structure": "a calculated one from the Materials Project"}, "ground_state": {"method": "r²SCAN", "program": "dft", "energy_above_hull_meV_per_atom": 0, "magnetic_order": "none"}, "notes_on_the_results": {"notes": ["With an eighth of the points on the mesh for the Fermi surface, λ comes out 2% lower. The full mesh's density of states is within 3% of the converged one. The phonons' own mesh wasn't refined.", "The remaining notes are on the crystal's structure and ground state.", "Learned potentials relaxed some other structures of this formula and put them higher, and DFT didn't calculate them, so one may still be lower."]}, "run_times": {"this_property": ["r²SCAN single point, 2 runs (10 atoms): 6 s (4×4×4 k-mesh) and 10 s (9×9×9 k-mesh) on 4 vCPUs (AMD EPYC).", "r²SCAN relaxation (10 atoms, 7×7×7 k-mesh, 4 steps): 11 s on 4 vCPUs (AMD EPYC).", "r²SCAN DFPT electron–phonon coupling with its ground state, Boltzmann resistivity and Eliashberg equations (10 atoms, 6×6×6 k-mesh, 2×2×2 q-mesh, 16×16×16 fine k- and q-mesh): 13 min on 60 vCPUs (Intel Xeon).", "Together these used 13 vCPU-hours."]}}